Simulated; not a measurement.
{"formula": "InTaO4", "space_group": "P2/c", "property": "relaxed structure and ground state", "method": {"name": "rVV10", "program": "VASP 6.6.1", "in_general": "The crystal is relaxed with density functional theory in VASP, a plane-wave PAW code, using rVV10, a nonlocal van der Waals functional, with spin. DFT starts from a learned potential's guess (PET-MAD or PET-OMat) where that lies near the starting structure, and from the starting structure too where the guess goes far. A few collinear magnetic orders are tried wherever a moment survives, and the relaxation keeps the starting symmetry unless such an order lowers it. All this is at 0 K, for perfectly ordered crystals, without zero-point energy, spin–orbit coupling or a Hubbard U. VASP gives the energies, forces and stresses, and our own optimiser moves the atoms and the cell, with the stress corrected for the finite cutoff."}, "structure": {"cell": {"a": 4.893, "b": 5.89, "c": 5.245, "beta": 91.24}, "sites": [["In", "2e", 0, 0.1775, 0.25], ["Ta", "2f", 0.5, 0.673, 0.25], ["O", "4g", 0.2414, 0.1198, 0.5992], ["O", "4g", 0.2852, 0.3978, 0.0631]], "relaxed_in": "rVV10", "starting_structure": "a measured one from the Crystallography Open Database", "before_relaxation": {"space_group": "P2/c", "cell": {"a": 4.83, "b": 5.775, "c": 5.157, "beta": 91.43}, "sites": [["In", "2e", 0, 0.1784, 0.25], ["Ta", "2f", 0.5, 0.674, 0.25], ["O", "4g", 0.2398, 0.1191, 0.5986], ["O", "4g", 0.2848, 0.397, 0.0632]]}}, "values": {"volume_Å3_per_atom": 12.59, "density_g_per_cm3": 7.91, "formation_energy_eV_per_atom": -2.534, "band_gap_eV": 3.45, "least_direct_gap_eV": 3.6, "magnetic_order": "none"}, "measured": ["Measured at an unlisted temperature: a = 4.830 Å, b = 5.775 Å, c = 5.157 Å and β = 91.43° (Malingowski et al., Inorganic Chemistry, 2012; COD 4329321). The relaxed volume is 5.1% larger. In the measured cell, the relaxed fractional coordinates put every atom within 0.01 Å of its measured place."], "notes_on_the_results": {"notes": ["Relaxed InTaO₄: space group P2/c, 12 atoms in the primitive cell, 12.59 Å³ per atom, 7.91 g/cm³", "Neighbours: In has 6 O (2 at 2.16, 2 at 2.18 and 2 at 2.26 Å) [InO₆ octahedron, angles 79 to 106°]. Ta has 6 O (2 at 1.92, 2 at 2.01 and 2 at 2.16 Å) [TaO₆ octahedron, uneven bonds, angles 74 to 101°]. O1 has 1 Ta at 1.92 Å and 2 In at 2.18 and 2.26 Å. O2 has 2 Ta at 2.01 and 2.16 Å and 1 In at 2.16 Å. The shortest Ta–Ta distance is 3.32 Å, In–In 3.35 Å and In–Ta 3.65 Å.", "Formation energy: −2.534 eV per atom, from fcc In (space group Fm-3m, not its usual form), bcc Ta (space group Im-3m) and O₂ molecules.", "Magnetism: no moments survive from a start with parallel spins.", "Band gap (rVV10): 3.45 eV, indirect, from a point near k = (0.33, 0, −0.25) to a point near k = (0.13, 0, 0.45). The least direct gap is 3.60 eV, at Γ. Here k is in the reciprocal axes of the conventional cell."]}, "run_times": {"this_calculation": ["VASP, rVV10 single point, 2 runs (12 atoms): 1.9 min (36 k-points, spin-polarised, light settings) and 3.1 min (150 k-points) on 16 vCPUs.", "The learned potential PET-OMat, finite-difference Hessian to precondition DFT's relaxation (12 atoms): 12 s on 4 vCPUs (AMD EPYC).", "VASP, rVV10 relaxation (12 atoms, 36 k-points, 3 steps): 2.2 min on 16 vCPUs (AMD EPYC).", "VASP, rVV10 single point with band energies (12 atoms, 60 k-points, bands at 206 k-points): 5.4 min on 16 vCPUs (Intel Xeon).", "Together these used 3.4 vCPU-hours."]}}